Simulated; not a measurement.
{"formula": "Ca2LaAgTe4", "space_group": "P2/m", "property": "relaxed structure and formation energy", "method": {"name": "r²SCAN+rVV10", "program": "dft"}, "notes": ["A learned potential took the relaxation's first steps, and DFT finished it. No distortion of lower symmetry was looked for, except any that an order of spins or orbitals brings, so the crystal may be unstable against one.", "The values with spin–orbit coupling rest on a further run, with no atom moved. All the others leave it out.", "The hull is built from a list of measured and predicted phases of these elements, in the same method. Most of those were relaxed by a learned potential and then loosely by DFT, which in a few left the potential's cell as it was.", "In our tests the cohesive energies of 22 transition metals missed by 0.4 eV per atom on average, and a compound carries its elements' errors in proportion.", "A label such as Ca1 counts that element's sites, in the structure's order.", "Our list of phases has no other structure of this formula, so none was compared.", "r²SCAN+rVV10 puts Cu's and Ag's filled d levels too high, so such a compound's gap is typically 0.6 to 1.1 eV too narrow, and can close."], "values": {"formation_energy_eV_per_atom": -1.485, "energy_above_hull_meV_per_atom": 94, "cohesive_energy_eV_per_atom": 4.22, "band_gap_eV": 0.91, "gap_is_direct": false, "least_direct_gap_eV": 1.19, "density_g_per_cm3": 5.46, "volume_Å3_per_atom": 31.83, "magnetic_order": "none", "formation_energy_with_spin_orbit_eV_per_atom": -1.477, "band_gap_with_spin_orbit_eV": 0.85, "least_direct_gap_with_spin_orbit_eV": 0.99, "dimensions_of_bonding": 3, "is_polar": false, "nearest_neighbours_Å": {"Ag–Te": 3.13, "Ca–Te": 3.14, "La–Te": 3.18}, "neighbours": {"Ag": "6 Te (4 at 3.13 and 2 at 3.16 Å) [AgTe₆ octahedron]", "Ca1": "6 Te (4 at 3.14 and 2 at 3.15 Å) [CaTe₆ octahedron]", "Ca2": "6 Te (2 at 3.17 and 4 at 3.22 Å) [CaTe₆ octahedron]", "La": "6 Te (2 at 3.18 and 4 at 3.20 Å) [LaTe₆ octahedron]", "Te1": "3 Ca (2 at 3.14 and 1 at 3.17 Å), 1 Ag at 3.16 Å and 2 La at 3.20 Å", "Te2": "2 Ag at 3.13 Å, 3 Ca (1 at 3.15 and 2 at 3.22 Å) and 1 La at 3.18 Å"}, "lowest_mixture_of_other_formulas": [{"formula": "CaTe", "space_group": "Fm-3m", "share_of_atoms": 0.5, "formation_energy_eV_per_atom": -1.927, "structure_is_from": "the Materials Project"}, {"formula": "LaTe2", "space_group": "P4bm", "share_of_atoms": 0.375, "formation_energy_eV_per_atom": -1.642, "structure_is_from": "the Materials Project"}, {"formula": "Ag", "share_of_atoms": 0.125}], "energy_above_that_mixture_meV_per_atom": 94}, "structure": {"cell": {"a": 7.672, "b": 4.517, "c": 7.808, "beta": 109.72}, "sites": [["Ag", "1a", 0, 0, 0], ["Ca", "1f", 0, 0.5, 0.5], ["Ca", "1g", 0.5, 0, 0.5], ["La", "1e", 0.5, 0.5, 0], ["Te", "2m", 0.2451, 0, 0.746], ["Te", "2n", 0.2413, 0.5, 0.2444]], "relaxed_in": "r²SCAN+rVV10", "before_relaxation": {"source": "a calculated one from the Alexandria database", "space_group": "P2/m", "cell": {"a": 7.741, "b": 4.542, "c": 7.868, "beta": 109.89}, "sites": [["Ag", "1a", 0, 0, 0], ["Ca", "1f", 0, 0.5, 0.5], ["Ca", "1g", 0.5, 0, 0.5], ["La", "1e", 0.5, 0.5, 0], ["Te", "2m", 0.2478, 0, 0.7452], ["Te", "2n", 0.2401, 0.5, 0.2419]]}}, "notes_on_the_results": {"notes": ["Through its 6 Te, Ag shares edges with 2 Ag, 6 Ca and 4 La, and corners with 6 Ca. Through its 6 Te, Ca1 shares edges with 4 Ag, 6 Ca and 2 La, and corners with 6 La. Through its 6 Te, Ca2 shares edges with 2 Ag, 6 Ca and 4 La, and corners with 6 Ag. Through its 6 Te, La shares edges with 4 Ag, 6 Ca and 2 La, and corners with 6 Ca.", "The formation energy is relative to fcc Ag, fcc Ca, double hcp La and trigonal Te.", "No moments survive from a start with parallel spins.", "The band gap is indirect, from the zone-boundary point k = (0.5, 0, 0) to Γ. The least direct gap lies at a point near k = (0.04, 0.01, −0.1). Here k is in the reciprocal axes of the conventional cell."], "on_the_method": {"known_error": "On compounds with a large volume per atom in our tests, it missed measured formation enthalpies by 0.06 eV per atom and volumes by 1.7% on average. Its competing phases and elements may have used any of our builds. Put on one zero, their energies agreed within 0.13 meV per atom in nine of ten, but about one magnetic run in fifty ended in another state."}}, "run_times": {"relaxation_and_ground_state": ["The learned potential PET-MAD, first guess at the structure, which DFT may not use (8 atoms): 16 s on 4 vCPUs (AMD EPYC).", "r²SCAN+rVV10 single point, 3 runs (8 atoms): from 12 s (54 k-points) to 19 s (144 k-points) on 4 vCPUs (AMD EPYC), summing to 46 s.", "r²SCAN+rVV10 single point (8 atoms, 192 k-points): 8 s on 16 vCPUs (AMD EPYC).", "r²SCAN+rVV10 relaxation (8 atoms, 80 k-points, 4 steps): 6 s on 16 vCPUs (AMD EPYC).", "r²SCAN+rVV10 single point with band energies (8 atoms, 96 k-points, bands at 163 k-points): 13 s on 16 vCPUs (AMD EPYC).", "r²SCAN+rVV10 single point with band energies, 4 runs (8 atoms, 96 k-points): from 15 s (bands at 19 k-points) to 19 s (bands at 15 k-points) on 4 vCPUs (AMD EPYC), summing to 66 s.", "r²SCAN+rVV10+SOC single point with band energies (8 atoms, 54 k-points, bands at 12 k-points): 12 s on 16 vCPUs (AMD EPYC).", "Together these used 19 vCPU-minutes."]}}